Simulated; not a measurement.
{"formula": "PtZn8Ga2", "space_group": "C2/m", "property": "optical response and colour of a metal", "method": {"name": "r²SCAN", "program": "dft", "known_error": "In our tests on 21 metals, its reflectance near 633 nm missed the measured one by 4 percentage points in the median, but by 19 to 28 in copper, TiN and AuAl₂, and in an earlier test by 38 in VN."}, "notes": ["The spectrum is that of independent particles, without local fields or spin–orbit coupling. The free electrons' damping isn't calculated, but taken as 0.1 eV. The transitions between bands are smeared by 0.1 eV, and their lifetimes, which would smooth peaks and dips, are left out.", "A reflectance is a flat surface's at normal incidence, and the colour is that of its mirror reflection in daylight. They and ε are means over polarisations. The film is free-standing and has that mean ε, and the sunlight is AM1.5G. The sphere is far smaller than the wavelength, and a value for a range is a mean over photon energy.", "The lowest plasmon is taken as the first energy at which ε₁ rises through zero with an ε₂ under 2, or under 5 if that zero is sharp. The strongest peak of energy loss can lie far higher. Over 8 eV ε₁ often grazes zero, so the plasmon can be many eV wide, and another zero could have counted. Its energy hasn't been tested against measurement."], "values": {"unscreened_plasma_energy_of_free_electrons_eV": 6.03, "least_unscreened_plasma_energy_over_polarisations_eV": 4.77, "polarisation_of_plasmon_and_onset": "in the direction in which the crystal conducts best", "lowest_plasmon_eV": 13.03, "interband_onset_eV": null, "reflectance_percent": {"450 nm": 75, "550 nm": 73, "633 nm": 74, "650 nm": 74}, "permittivity_at_633_nm": {"ε1": -19, "ε2": 29}, "interband_ε2": {"0.5 eV": 126, "0.75 eV": 88, "1 eV": 68, "1.25 eV": 52, "1.5 eV": 40, "2 eV": 28, "3 eV": 13, "5 eV": 3.9}, "plasmonic_quality_−ε1/ε2_at_633_nm": 0.67, "colour_CIELAB": {"L*": 89, "a*": 0, "b*": -1, "C*": 1}, "sunlight_absorbed_by_an_opaque_piece_percent": 24, "daylight_through_a_10_nm_film_percent": 13, "width_of_hyperbolic_range_eV": 0.0, "absorption_of_a_small_sphere_in_water_um2_per_um3": {"400 to 700 nm": 8.4, "700 to 1350 nm": 2.3}, "mean_interband_ε2_from_800_to_2500_nm": 71}, "structure": {"cell": {"a": 17.2, "b": 4.404, "c": 4.764, "beta": 105.5}, "sites": [["Pt", "2a", 0, 0, 0], ["Zn", "4i", 0.0806, 0, 0.6066], ["Zn", "4i", 0.1532, 0, 0.1786], ["Zn", "4i", 0.2487, 0, 0.8414], ["Zn", "4i", 0.4725, 0, 0.7259], ["Ga", "4i", 0.3219, 0, 0.4286]], "relaxed_in": "r²SCAN", "starting_structure": "a calculated one from the Alexandria database"}, "ground_state": {"method": "r²SCAN", "program": "dft", "energy_above_hull_meV_per_atom": 77, "magnetic_order": "none"}, "notes_on_the_results": {"notes": ["The free electrons' plasma energy is 6.03 eV (7.6 along b, 5.3 perpendicular to the ab plane and 4.8 along a). The plasmon is given for light polarised in the direction in which the crystal conducts best. With the transitions between bands, the lowest plasmon lies at 13.03 eV, where that polarisation's ε₁ rises through zero and ε₂, with the free electrons' part, is 0.89.", "For light polarised in the direction in which the crystal conducts best, the ε₂ of the transitions between bands is already over 1 at 0.3 eV, the lowest energy that is looked at, so no onset is given. A clear window, in which it stays under 1 just above the plasmon, is looked for only where the plasmon lies under 5 eV.", "At 633 nm, by axis, ε is −31 + 20i along b, −17 + 35i at 48° from a and −11 + 30i at 33° from c. Depending on the polarisation, the reflectance runs from 67 to 83%, a contrast of 16 points.", "The absorption of a small sphere of it in water has no strong, clear peak between 0.5 and 5 eV, but rises to 97 μm² per μm³ by 5 eV. The sphere's plasmon needs ε₁ near −3.5 and a small ε₂."]}, "run_times": {"this_property": ["r²SCAN single point with independent-particle optics (11 atoms, 336 k-points, 84-point k-mesh for the optics, 130 bands, k·p interpolation between the k-points): 28 s on 16 vCPUs (Intel Xeon)."]}}